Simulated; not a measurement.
{"formula": "InSbO4", "space_group": "Cmmm", "property": "lattice thermal conductivity", "of": {"temperature_K": 300}, "method": {"name": "the phonons' Boltzmann equation with three-phonon, four-phonon and isotope scattering, and wave-like tunnelling between branches, on forces from r²SCAN", "program": "The DFT code, phono3py 4.13 and FourPhonon 1.3, with our own scripts for the force constants", "known_error": "In our test of r²SCAN near 300 K on 44 crystals that are bonded in three dimensions, it lay typically 13% above single crystals' measured values and 50% above polycrystals', and one in ten was off by a factor of 2."}, "notes": ["The conductivity is a mean over directions, for the perfect lattice as it is at 0 K, whether or not that survives to this temperature.", "The force constants were fitted to the forces in 156 randomly displaced supercells, with Born charges found by perturbation theory with r²SCAN.", "The strongest bonds set the cubic forces' share, which says little of a loosely held atom.", "The carriers' medians are weighted by the heat that each mode carries, and that of the free path needn't be the product of the other two. These medians follow whichever modes still carry the heat, so more scattering can raise them.", "The carriers' speed along a direction is only its part that way, and the figures that name no direction are of the mean.", "Branches are counted from the lowest at each wavevector.", "The phonons' mesh has 2,142 wavevectors, and a listed mode's share of the heat is that of all its equivalent wavevectors together. The modes nearest Γ also stand for the longer waves that the mesh misses, so their shares, and those of the lowest frequencies, depend on the mesh.", "Tunnelling between branches is in the conductivity, and is left out of the shares of the heat and of the medians.", "The grains' walls are taken to scatter every phonon. The values by axis within one grain include tunnelling.", "The crystal is taken as perfectly ordered, and any mixing of its elements on one kind of site, as in a solid solution, would usually lower the conductivity, and greatly if their masses differ widely.", "An element's sites are numbered in the order in which the structure lists them.", "Wavevectors q are in the reciprocal axes of the conventional cell.", "The values leave out spin–orbit coupling.", "The remaining notes are on the crystal's structure and ground state.", "The gap of an oxide of Zn, Cd, In or tetravalent Sn in r²SCAN is often half the real one."], "structure": {"cell": {"a": 6.657, "b": 6.964, "c": 3.187}, "sites": [["In", "2a", 0, 0, 0], ["Sb", "2c", 0.5, 0, 0.5], ["O", "4h", 0.2083, 0, 0.5], ["O", "4i", 0, 0.3173, 0]], "relaxed_in": "r²SCAN", "starting_structure": "a calculated one from the Open Quantum Materials Database"}, "values": {"conductivity_W_per_m_K": 33, "conductivity_by_axis_W_per_m_K": {"a": 37, "b": 17, "c": 46}, "isotopically_pure_conductivity_W_per_m_K": 34, "conductivity_in_100_nm_grains_W_per_m_K": 18, "conductivity_by_axis_within_one_100_nm_grain_W_per_m_K": {"a": 19, "b": 10, "c": 26}, "frequency_below_which_heat_is_carried_in_100_nm_grains_cm-1": {"50%": 129, "90%": 270}, "percent_of_heat_by_the_lowest_three_branches_in_100_nm_grains": 59, "lattice_thermal_diffusivity_mm2_per_s": 13, "isochoric_heat_capacity_MJ_per_m3_K": 2.51, "heat_carriers": {"median_free_path_nm": 66, "median_speed_km_per_s": 3.6, "median_lifetime_ps": 18, "percent_of_heat_capacity_that_carries_half_the_heat": 2.6}, "heat_carriers_along_the_best_direction": {"median_speed_km_per_s": 3.4, "median_lifetime_ps": 14, "percent_of_heat_capacity_that_carries_half_the_heat": 1.6}, "heat_carriers_along_the_worst_direction": {"median_speed_km_per_s": 2.6, "median_lifetime_ps": 12, "percent_of_heat_capacity_that_carries_half_the_heat": 1.3}, "frequency_below_which_heat_is_carried_cm-1": {"50%": 99, "90%": 227}, "percent_of_heat_by_frequency_cm-1": {"0 to 50": 21, "50 to 100": 30, "100 to 150": 24, "150 to 200": 11, "200 to 250": 6, "250 to 300": 3, "over 300": 4}, "percent_of_heat_by_branch": {"1": 24, "2": 25, "3": 24, "4": 8, "5": 4, "6": 4, "7 to 18": 10}, "modes_that_carry_the_most_heat": [{"branch": 3, "at": "q = (0, 0, 1/17)", "equivalent_wavevectors": 2, "frequency_cm-1": 48, "speed_km_per_s": 7.6, "lifetime_ps": 170, "percent_of_heat": 2.9}, {"branch": 3, "at": "q = (1/9, 0, 0)", "equivalent_wavevectors": 2, "frequency_cm-1": 45, "speed_km_per_s": 8.1, "lifetime_ps": 100, "percent_of_heat": 1.7}, {"branch": 2, "at": "q = (0, 0, 1/17)", "equivalent_wavevectors": 2, "frequency_cm-1": 24, "speed_km_per_s": 3.9, "lifetime_ps": 360, "percent_of_heat": 1.6}, {"branch": 3, "at": "q = (1/9, 1/7, 1/17)", "equivalent_wavevectors": 8, "frequency_cm-1": 69, "speed_km_per_s": 6.9, "lifetime_ps": 36, "percent_of_heat": 1.5}, {"branch": 3, "at": "q = (1/9, 0, 1/17)", "equivalent_wavevectors": 4, "frequency_cm-1": 64, "speed_km_per_s": 7.5, "lifetime_ps": 54, "percent_of_heat": 1.5}, {"branch": 2, "at": "q = (1/9, 0, 0)", "equivalent_wavevectors": 2, "frequency_cm-1": 23, "speed_km_per_s": 4.0, "lifetime_ps": 360, "percent_of_heat": 1.4}, {"branch": 2, "at": "q = (1/9, 0, 1/17)", "equivalent_wavevectors": 4, "frequency_cm-1": 37, "speed_km_per_s": 4.3, "lifetime_ps": 160, "percent_of_heat": 1.4}, {"branch": 1, "at": "q = (0, 1/7, 1/17)", "equivalent_wavevectors": 4, "frequency_cm-1": 28, "speed_km_per_s": 3.5, "lifetime_ps": 210, "percent_of_heat": 1.4}], "heat_capacity_weighted_anharmonic_linewidth_percent_of_frequency": 0.93, "cubic_forces_at_classical_thermal_displacements_percent_of_harmonic": 13, "four_phonon_percent_of_heat_carrying_phonons_scattering": 7, "tunnelling_percent_of_conductivity": 1}, "ground_state": {"method": "r²SCAN", "program": "dft", "energy_above_hull_meV_per_atom": 24, "magnetic_order": "none"}, "notes_on_the_results": {"notes": ["The conductivity would be 9% higher without four-phonon scattering, and 1% higher in the relaxation-time approximation.", "Our own correction for the longest sound waves, which phono3py's mesh samples poorly, gives 8% of the conductivity.", "By the fitted force constants, the lowest optical mode at Γ is 100 cm⁻¹, with 100% of its kinetic energy on O (60% on O1 and 40% on O2); and the lowest mode of the waves that double the cell, at the zone-boundary point q = (1, 0, 0), is 69 cm⁻¹, moving the atoms mostly along a, with 43% of its kinetic energy on In, 43% on Sb and 14% on O. A mode can be low because its atoms are heavy, so these shares needn't show which atom is held most loosely.", "A separate calculation of its harmonic spectrum, by frozen waves, found no imaginary mode at its own wavevectors.", "The remaining notes are on the crystal's structure and ground state.", "The crystal lies 24 meV per atom above another structure of this formula, one from Alexandria in space group P2_1/c."]}, "run_times": {"this_property": ["Drawing of randomly displaced supercells: 1 s on 4 vCPUs (AMD EPYC).", "r²SCAN single point, 158 runs: from 9 s (18 atoms, 24 k-points) to 29 s (30 atoms, 20 k-points) on 4 vCPUs (Intel Xeon), summing to 45 min.", "r²SCAN single point, 2 runs (30 atoms, 36 k-points): 11 to 15 s each on 16 vCPUs (Intel Xeon).", "r²SCAN DFPT permittivity and Born charges with their ground state (6 atoms, 300 k-points, further k-points of its own for the field's response): 13 s on 16 vCPUs (AMD EPYC).", "phono3py and FourPhonon, phonon Boltzmann transport with three-phonon scattering and randomly sampled four-phonon processes, after a fit of force constants to given forces (6 atoms, 2,142 three-phonon q-points): 4.8 min on 16 vCPUs (AMD EPYC).", "Together these used 4.4 vCPU-hours."]}}